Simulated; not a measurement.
{"formula": "YMg", "space_group": "Pm-3m", "property": "Bader charges", "method": {"name": "r²SCAN, with Bader's analysis of the density", "program": "our DFT code", "known_error": "In our tests on over 100 crystals, our DFT code's and VASP's mean charges of an element differed by 0.01 e in the median, and by about 0.3 e at most, in perchlorates, where our DFT code's match a calculation with all the electrons."}, "notes": ["A Bader charge is not an oxidation state: in a salt it's usually smaller, and in an alloy it also counts how the atoms share the space.", "Our own script averages the atoms' charges, and gives any maximum of the density on a bond between two like atoms of a non-metal or metalloid to those atoms.", "Electrons between the atoms, as in an electride, count as an atom's unless the density has a maximum there."], "values": {"mean_charges_e": {"Y": 1.02, "Mg": -1.02}, "mean_basin_volumes_Å3": {"Y": 23.7, "Mg": 31.8}}, "structure": {"cell": {"a": 3.815}, "sites": [["Y", "1a", 0, 0, 0], ["Mg", "1b", 0.5, 0.5, 0.5]], "relaxed_in": "r²SCAN", "starting_structure": "a measured one from the Crystallography Open Database"}, "ground_state": {"method": "r²SCAN", "program": "our DFT code", "energy_above_hull_meV_per_atom": 0, "magnetic_order": "none"}, "run_times": {"this_property": ["Our DFT code, r²SCAN single point with Bader charges (2 atoms, 4,000 k-points): 4 s on 4 vCPUs (Intel Xeon)."]}}